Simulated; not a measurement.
{"material": "amorphous Si₆₃B₁₉P₁₀La₈ oxide", "nominal_atomic_percent": {"B": 6.52, "La": 2.74, "O": 65.69, "P": 3.43, "Si": 21.61}, "how_its_cells_were_made": "The learned potential PET-MAD-S 1.6 cooled 6 melts of about 98 atoms (starting temperature 4000 to 4400 K) at 110 to 120 K/ps, with its pressure corrected to DFT's, to 45% of their starting temperature, and then to 300 K in a few ps. VASP, in r²SCAN+rVV10 without spin, then relaxed each glass's atoms and volume at 0 K. Springs kept the hot anions from pairing. So fast a quench leaves more disorder than a real glass has, and the composition may really crystallise or unmix.", "cell": "Number 5 of 6. One cell's values scatter about the glass's.", "atoms_in_the_cell": {"B": 7, "La": 2, "O": 65, "P": 3, "Si": 22}, "structure": {"method": "A learned potential's quench, last relaxed in r²SCAN+rVV10 by our DFT code.", "cubic_cell_side_angstrom": 11.447, "positions_angstrom": {"B": [[8.05, 7.95, 2.86], [9.63, 5.35, 10.76], [6.74, 9.58, 9.46], [7.46, 3.73, 8.22], [1.96, 0.65, 0.57], [10.66, 9.02, 10.08], [1.54, 1.81, 2.81]], "La": [[10.57, 3.59, 4.28], [6.64, 6.08, 0.75]], "O": [[2.79, 2.45, 2.96], [6.98, 8.49, 3.7], [0.56, 8.84, 10.18], [9.65, 10.71, 4.69], [9.06, 0.23, 9.73], [5.03, 3.77, 2.58], [4.37, 7.13, 1.33], [1.93, 7.35, 3.65], [1.36, 7.12, 6.22], [1.86, 6.67, 1.27], [4.15, 10.04, 7.11], [4.6, 8.42, 4.97], [8.41, 5.98, 5.43], [7.26, 4.04, 3.96], [0.54, 2.04, 3.63], [6.96, 1.07, 11.06], [8.53, 10.7, 0.73], [4.22, 5.2, 8.68], [3.13, 6.62, 10.6], [5.04, 2.91, 10.85], [0.28, 5.53, 2.8], [9.16, 1.65, 5.34], [2.73, 8.78, 0.3], [9.33, 8.44, 3.25], [7.36, 11.28, 5.44], [2.82, 5.16, 3.04], [7.99, 6.42, 2.88], [4.95, 3.59, 5.18], [5.77, 6.62, 10.21], [9.29, 11.3, 7.09], [8.7, 4.27, 8.03], [7.31, 9.06, 10.56], [9.98, 4.11, 11.25], [9.36, 1.72, 0.46], [1.41, 0.91, 1.77], [2.64, 3.38, 9.73], [3.12, 3.93, 0.79], [5.62, 1.44, 6.5], [5.4, 9.77, 9.44], [0.93, 4.63, 5.28], [7.43, 3.52, 0.48], [1.46, 11.01, 11.35], [7.79, 8.25, 1.45], [0.04, 8.85, 4.62], [8.62, 6.07, 11.25], [7.2, 3.03, 9.36], [4.73, 11.02, 4.82], [5.94, 6.22, 4.46], [7.51, 10.0, 8.39], [1.8, 4.95, 7.76], [2.81, 9.92, 9.36], [10.79, 5.6, 7.07], [9.3, 8.46, 5.95], [6.49, 3.81, 7.25], [10.32, 5.75, 9.62], [8.64, 6.86, 7.91], [9.89, 8.74, 11.17], [3.79, 3.07, 7.43], [2.38, 9.48, 5.23], [6.77, 7.87, 6.3], [9.38, 3.6, 2.36], [10.15, 9.5, 8.89], [6.12, 1.63, 3.9], [2.95, 1.39, 11.42], [4.05, 7.78, 8.43]], "P": [[1.62, 6.12, 2.76], [3.12, 7.3, 0.55], [8.88, 0.23, 5.62]], "Si": [[8.42, 9.15, 0.28], [9.64, 5.6, 8.19], [6.62, 2.63, 10.79], [3.95, 9.77, 5.54], [3.05, 4.16, 8.37], [5.85, 3.23, 3.89], [3.43, 2.88, 11.04], [8.28, 7.3, 6.43], [9.09, 3.27, 0.86], [9.01, 10.59, 8.53], [7.42, 5.63, 4.18], [1.43, 8.18, 5.0], [9.91, 9.07, 4.59], [4.11, 9.38, 8.57], [8.5, 0.56, 11.23], [4.39, 6.58, 9.47], [0.9, 5.56, 6.54], [5.93, 0.6, 5.15], [1.86, 9.65, 10.62], [6.05, 7.81, 4.82], [5.2, 3.0, 6.67], [3.41, 3.79, 2.37]]}}, "density": {"method": "The volume that VASP's r²SCAN+rVV10 gave after the learned potential's quench.", "known_error": "It was 4% from the measured density (root mean square) in 45 oxide glasses and dense films.", "g_per_cm3": 2.33}, "thermal_conductivity": {"method": "Calculated by the harmonic theory of Allen and Feldman, in r²SCAN+rVV10 without spin, by our plane-wave PAW DFT code. That relaxed the cell's atoms again at its volume, to 0.003 eV/Å, and found its force constants by perturbation theory, at 500 eV and Γ. They were interpolated to 4×4×4 wavevectors, with the long-ranged forces of the Born charges. A mode's diffusivity sums its couplings to the others by the heat flux, and we gave that sum's delta function a Gaussian's standard deviation of 1.6 meV, which is four spacings of the lower half of the modes. The modes have Bose–Einstein statistics, and the structure is frozen at every temperature. Anharmonicity, the long free paths of sound waves, any electrons' heat and a film's interfaces are left out.", "known_error": "It usually reads low, and it failed its check on films. For about 55 bulk oxide glasses at room temperature, it gave a median 0.8 of the measured value, and 0.65 to 1.1 for eight in ten. About a quarter of those were measured as diffusivities, which we multiplied by our own heat capacities. For 19 oxide and nitride films the median was 0.8 too, but that range was 0.5 to 1.6, and it predicted the changes between one laboratory's films no better than assuming none. In–Zn and In–Ga–Zn oxides read 0.45 to 0.75, and no oxide of Hf or Zr could be checked. Other temperatures are nearly unchecked, and the cold values can be much lower still, as Si₃N₄'s was at 100 K.", "at_300_k_w_per_m_k": 0.696, "along_x_y_and_z_at_300_k_w_per_m_k": [0.768, 0.642, 0.678], "by_temperature_w_per_m_k": {"100 K": 0.37, "150 K": 0.494, "200 K": 0.581, "250 K": 0.646, "300 K": 0.696, "400 K": 0.767, "500 K": 0.814, "600 K": 0.845}}, "dielectric_response": {"method": "Perturbation theory in r²SCAN+rVV10 by our DFT code, on a shifted 2×2×2 mesh, with the ions' part from the harmonic modes at Γ. One soft mode can dominate that part in a cell.", "known_error": "These weren't themselves checked against measurements. In 356 oxide cells both constants were a median 2% above those of a method in VASP, whose static constant erred by about 25% against measured oxides. That one was 1.6 to 1.8 times too high for five of nine films with much La or Zr, and only 0.4 to 0.6 of the four highest measured constants, those of Nb₂O₅, SrTa₂O₆, LaLuO₃ and a bismuth borate.", "electronic_dielectric_constant": 2.18, "static_dielectric_constant": 4.45, "mean_born_charges_e": {"B": 2.31, "La": 3.78, "O": -1.61, "P": 3.55, "Si": 3.2}}, "run_times": ["r²SCAN+rVV10 relaxation, perturbation theory with a field and Allen–Feldman sums in our DFT code (99 atoms): 440 s on 16 vCPUs (AMD EPYC)."]}